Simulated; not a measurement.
{"formula": "BaAg2SiSeS3", "space_group": "P1", "property": "band gap under pressure", "method": {"name": "r²SCAN, from cells of slightly less and more volume with the shape and atoms relaxed, at 0 K", "program": "dft", "known_error": "In our tests of r²SCAN on nine mostly stiff crystals without moments, the gap's dE/d ln V was on average 1.0 eV from the measured one and its dE/dP 7 meV per GPa, though a soft crystal's error per GPa can be many times that."}, "notes": ["The remaining notes are on the crystal's structure and ground state.", "r²SCAN puts Cu's and Ag's filled d levels too high, so such a compound's gap is typically 0.6 to 1.1 eV too narrow, and can close."], "caution": "Some of these results are doubtful; see the notes after them.", "values": {"gap_slope_with_pressure_meV_per_GPa": -36.8, "gap_slope_with_log_volume_eV": 1.43, "least_direct_gap_slope_with_log_volume_eV": null, "hydrostatic_bulk_modulus_GPa": 38.8}, "structure": {"cell": {"a": 6.281, "b": 6.321, "c": 6.324, "alpha": 112.42, "beta": 115.09, "gamma": 100.22}, "sites": [["Ag", "1a", 0, 0, 0], ["Ag", "1a", 0.4065, 0.3794, 0.0031], ["Ba", "1a", 0.1975, 0.6912, 0.4895], ["Si", "1a", 0.7175, 0.2086, 0.5144], ["Se", "1a", 0.3735, 0.8588, 0.1276], ["S", "1a", 0.0491, 0.1761, 0.514], ["S", "1a", 0.6756, 0.5319, 0.5027], ["S", "1a", 0.7337, 0.2253, 0.8648]], "relaxed_in": "r²SCAN", "starting_structure": "a calculated one from the Open Quantum Materials Database"}, "ground_state": {"method": "r²SCAN", "program": "dft", "energy_above_hull_meV_per_atom": 6, "band_gap_eV": 1.23, "magnetic_order": "none"}, "notes_on_the_results": {"notes": ["With 2% less and more volume (steps of 0.02 in ln V), and the shape and atoms relaxed, the pressure changes by +0.83 and −0.72 GPa, which is a bulk modulus of 38.8 GPa. Each 1% of volume changes a by 0.35%, b by 0.35% and c by 0.36%, and the angles too.", "The r²SCAN gap changes by −25 meV when squeezed and by +32 meV when stretched, so dE/d ln V is 1.43 eV and dE/dP is −36.8 meV per GPa.", "The least direct gap changes by −19 meV when squeezed and by +27 meV when stretched. Those make no single slope. The squeezed side alone gives a dE/d ln V of 0.93 eV and the stretched side 1.35, and neither counts as a result."]}, "run_times": {"this_property": ["r²SCAN relaxation in a fixed cell, 11 runs (8 atoms, 6×6×6 k-mesh): from 20 s (3 steps) to 38 s (5 steps) on 16 vCPUs (AMD EPYC), summing to 5.4 min.", "r²SCAN single point with band energies, 3 runs (8 atoms, 4×4×4 k-mesh, bands at 106 k-points): 39 to 41 s each on 4 vCPUs (AMD EPYC), summing to 2.0 min.", "Together these used 94 vCPU-minutes."]}}